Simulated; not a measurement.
{"formula": "LaNi5", "space_group": "P6/mmm", "property": "optical response and colour of a metal", "method": {"name": "r²SCAN", "program": "dft", "known_error": "In our tests on 21 metals, its reflectance near 633 nm missed the measured one by 4 percentage points in the median, but by 19 to 28 in copper, TiN and AuAl₂, and in an earlier test by 38 in VN."}, "notes": ["The spectrum is that of independent particles, without local fields or spin–orbit coupling. The free electrons' damping isn't calculated, but taken as 0.1 eV. The transitions between bands are smeared by 0.1 eV, and their lifetimes, which would smooth peaks and dips, are left out.", "A reflectance is a flat surface's at normal incidence, and the colour is that of its mirror reflection in daylight. They and ε are means over polarisations. The film is free-standing and has that mean ε, and the sunlight is AM1.5G. The sphere is far smaller than the wavelength, and a value for a range is a mean over photon energy.", "These are the figures of the magnetic order that is given, and can change much with that order. The plasma energy and colour can be far off if the moments are false. r²SCAN misplaces the f levels of La, so the transitions from or to them are unreliable.", "The lowest plasmon is taken as the first energy at which ε₁ rises through zero with an ε₂ under 2, or under 5 if that zero is sharp. The strongest peak of energy loss can lie far higher. Over 8 eV ε₁ often grazes zero, so the plasmon can be many eV wide, and another zero could have counted. Its energy hasn't been tested against measurement.", "The remaining notes are on the crystal's structure and ground state.", "r²SCAN can give a metal moments that are too large, or that the real one lacks, and can choose the wrong order."], "values": {"unscreened_plasma_energy_of_free_electrons_eV": 3.96, "least_unscreened_plasma_energy_over_polarisations_eV": 3.69, "polarisation_of_plasmon_and_onset": "along c", "lowest_plasmon_eV": 8.52, "interband_onset_eV": null, "reflectance_percent": {"450 nm": 56, "550 nm": 61, "633 nm": 63, "650 nm": 64}, "permittivity_at_633_nm": {"ε1": -6.8, "ε2": 25}, "interband_ε2": {"0.5 eV": 73, "0.75 eV": 46, "1 eV": 43, "1.25 eV": 37, "1.5 eV": 31, "2 eV": 24, "3 eV": 12, "5 eV": 7.6}, "plasmonic_quality_−ε1/ε2_at_633_nm": 0.28, "colour_CIELAB": {"L*": 83, "a*": -1, "b*": 4, "C*": 4}, "sunlight_absorbed_by_an_opaque_piece_percent": 37, "daylight_through_a_10_nm_film_percent": 20, "width_of_hyperbolic_range_eV": 0.0, "absorption_of_a_small_sphere_in_water_um2_per_um3": {"400 to 700 nm": 16, "700 to 1350 nm": 4.0}, "mean_interband_ε2_from_800_to_2500_nm": 43}, "structure": {"cell": {"a": 4.96, "c": 3.938}, "sites": [["La", "1a", 0, 0, 0], ["Ni", "2c", "1/3", "2/3", 0], ["Ni", "3g", 0.5, 0, 0.5]], "relaxed_in": "r²SCAN", "starting_structure": "a measured one from the Crystallography Open Database"}, "ground_state": {"method": "r²SCAN", "program": "dft", "energy_above_hull_meV_per_atom": 0, "magnetic_order": "ferromagnetic"}, "notes_on_the_results": {"notes": ["The free electrons' plasma energy is 3.96 eV (3.7 across c and 4.5 along c). The plasmon is given for light polarised along c, where the crystal conducts best. With the transitions between bands, the lowest plasmon lies at 8.52 eV, where that polarisation's ε₁ rises through zero and ε₂, with the free electrons' part, is 1.9.", "For light polarised along c, the ε₂ of the transitions between bands is already over 1 at 0.3 eV, the lowest energy that is looked at, so no onset is given. A clear window, in which it stays under 1 just above the plasmon, is looked for only where the plasmon lies under 5 eV.", "At 633 nm, depending on the polarisation, it reflects 62% across c and 66% along c, a contrast of 4 points.", "The absorption of a small sphere of it in water has no strong, clear peak between 0.5 and 5 eV, but rises to 67 μm² per μm³ by 5 eV. The sphere's plasmon needs ε₁ near −3.5 and a small ε₂.", "From 0.85 eV to 1.73 eV, ε₁ is negative for one polarisation and positive for another. But to count as hyperbolic it has to be larger in size than ε₂ in both, and no such range is 0.05 eV wide. Within that stretch it comes nearest at 1.20 eV, where ε is 7.3 + 36i across c and −24 + 45i along c."]}, "run_times": {"this_property": ["r²SCAN single point with independent-particle optics (6 atoms, 1,300 k-points, 64 empty bands, spin-polarised): 17 min on 4 vCPUs (Intel Xeon)."]}}